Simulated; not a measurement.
{"formula": "Lu6Ge4O17", "space_group": "P2/c", "property": "electric field gradients and quadrupole couplings", "method": {"name": "r²SCAN", "program": "dft", "known_error": "In our tests on 74 crystals, 83 quadrupole couplings of various elements lay typically 10% from the measured ones, and within 25% four times in five, though small ones can be far off."}, "notes": ["The gradients are for atoms at rest. Vzz is the tensor's principal value of largest size. A coupling is the size of eQVzz/h, for the isotope's tabulated quadrupole moment Q (Stone, IAEA, INDC(NDS)-0833, 2021). A site's number counts its element's sites in the structure's order.", "Spin–orbit coupling is left out, which can move the gradients at and beside Lu. In our tests it moved some heavy elements' by next to nothing, and Bi's in Bi₂Se₃ by over half.", "The remaining notes are on the crystal's structure and ground state.", "The gap in r²SCAN is typically 20 to 30% too narrow, by our tests."], "caution": "Some of these results are doubtful; see the notes after them.", "structure": {"cell": {"a": 10.89, "b": 6.868, "c": 10.528, "beta": 111.58}, "sites": [["Lu", "4g", 0.073, 0.1617, 0.4266], ["Lu", "4g", 0.3304, 0.4053, 0.6946], ["Lu", "4g", 0.4515, 0.2533, 0.0256], ["Ge", "4g", 0.117, 0.3613, 0.8967], ["Ge", "4g", 0.2764, 0.0761, 0.229], ["O", "2e", 0, 0.5296, 0.25], ["O", "4g", 0.0549, 0.1558, 0.9488], ["O", "4g", 0.1286, 0.1426, 0.2482], ["O", "4g", 0.1461, 0.4477, 0.5128], ["O", "4g", 0.2573, 0.1122, 0.6119], ["O", "4g", 0.2597, 0.3239, 0.8623], ["O", "4g", 0.344, 0.2764, 0.1722], ["O", "4g", 0.4005, 0.0222, 0.3872], ["O", "4g", 0.4855, 0.4229, 0.6126]], "relaxed_in": "r²SCAN", "starting_structure": "a measured one from the Crystallography Open Database"}, "values": {"sites": {"Lu1": {"Vzz_1e21_V_per_m2": 17.1, "asymmetry": 0.99, "isotope": "175Lu", "quadrupole_coupling_size_MHz": 1441, "highest_NQR_line_MHz": 276}, "Lu2": {"Vzz_1e21_V_per_m2": 19.1, "asymmetry": 0.94, "isotope": "175Lu", "quadrupole_coupling_size_MHz": 1615, "highest_NQR_line_MHz": 313}, "Lu3": {"Vzz_1e21_V_per_m2": 19.5, "asymmetry": 0.5, "isotope": "175Lu", "quadrupole_coupling_size_MHz": 1646, "highest_NQR_line_MHz": 344}, "Ge1": {"Vzz_1e21_V_per_m2": 4.7, "asymmetry": 0.41, "isotope": "73Ge", "quadrupole_coupling_size_MHz": 22.3, "highest_NQR_line_MHz": 3.66}, "Ge2": {"Vzz_1e21_V_per_m2": 2.92, "asymmetry": 0.36, "isotope": "73Ge", "quadrupole_coupling_size_MHz": 13.8, "highest_NQR_line_MHz": 2.28}, "O1": {"Vzz_1e21_V_per_m2": 10.2, "asymmetry": 0.88, "Vzz_axis": "at 25° to its shortest bond (to Ge)", "isotope": "17O", "quadrupole_coupling_size_MHz": 6.28, "highest_NQR_line_MHz": 1.69}, "O2": {"Vzz_1e21_V_per_m2": 9.67, "asymmetry": 0.23, "Vzz_axis": "towards a neighbouring Ge", "isotope": "17O", "quadrupole_coupling_size_MHz": 5.99, "highest_NQR_line_MHz": 1.78}, "O3": {"Vzz_1e21_V_per_m2": 8.91, "asymmetry": 0.16, "Vzz_axis": "towards a neighbouring Ge", "isotope": "17O", "quadrupole_coupling_size_MHz": 5.51, "highest_NQR_line_MHz": 1.65}, "O4": {"Vzz_1e21_V_per_m2": 7.94, "asymmetry": 0.07, "Vzz_axis": "towards a neighbouring Ge", "isotope": "17O", "quadrupole_coupling_size_MHz": 4.92, "highest_NQR_line_MHz": 1.47}, "O5": {"Vzz_1e21_V_per_m2": 8.61, "asymmetry": 0.23, "Vzz_axis": "towards a neighbouring Ge", "isotope": "17O", "quadrupole_coupling_size_MHz": 5.33, "highest_NQR_line_MHz": 1.58}, "O6": {"Vzz_1e21_V_per_m2": 8.92, "asymmetry": 0.24, "Vzz_axis": "towards a neighbouring Ge", "isotope": "17O", "quadrupole_coupling_size_MHz": 5.52, "highest_NQR_line_MHz": 1.64}, "O7": {"Vzz_1e21_V_per_m2": 7.54, "asymmetry": 0.33, "Vzz_axis": "towards a neighbouring Ge", "isotope": "17O", "quadrupole_coupling_size_MHz": 4.66, "highest_NQR_line_MHz": 1.37}, "O8": {"Vzz_1e21_V_per_m2": 7.98, "asymmetry": 0.21, "Vzz_axis": "towards a neighbouring Ge", "isotope": "17O", "quadrupole_coupling_size_MHz": 4.94, "highest_NQR_line_MHz": 1.47}, "O9": {"Vzz_1e21_V_per_m2": -1.84, "asymmetry": 0.42, "Vzz_axis": "at 21° to its shortest bond (to Lu)", "isotope": "17O", "quadrupole_coupling_size_MHz": 1.14, "highest_NQR_line_MHz": 0.33}}}, "ground_state": {"method": "r²SCAN", "program": "dft", "energy_above_hull_meV_per_atom": 14, "magnetic_order": "none"}, "notes_on_the_results": {"notes": ["By Löwdin's projections, O1's p orbital along the axis of Vzz holds 1.52 electrons, and the two across it 1.78 each on average; O2's p orbital along the axis of Vzz holds 1.54 electrons, and the two across it 1.76 each on average; O6's p orbital along the axis of Vzz holds 1.54 electrons, and the two across it 1.76 each on average. These counts move charge from anions to cations, so they compare only between sites with like neighbours, and to about 0.03 electron. In our tests such counts followed large changes of a gradient, but not always those of about 10%.", "Where the asymmetry is near 1, Vzz's sign and axis say little."]}, "run_times": {"this_property": ["r²SCAN single point with electric field gradients (54 atoms, 54 k-points): 32 s on 16 vCPUs (AMD EPYC).", "r²SCAN single point (54 atoms, 54 k-points): 64 s on 16 vCPUs (AMD EPYC).", "Together these used 26 vCPU-minutes."]}}